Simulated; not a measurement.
{"formula": "CsUVO6", "space_group": "P2_1/c", "property": "spin–orbit splittings at the band edges", "method": {"name": "r²SCAN with spin–orbit coupling", "program": "dft", "known_error": "In our tests on 11 semiconductors with no atom heavier than tellurium, r²SCAN's split-off energies were typically 5% under the measured ones (in Carrier and Wei, arXiv:cond-mat/0403409), while its gaps are usually too narrow, and its spin splittings have had only one test against measurement (Sakano et al., arXiv:1205.3005)."}, "notes": ["The bands, and so the gap, were made self-consistent with spin–orbit coupling, with no atom moved.", "The crystal has an inversion, which with time reversal keeps every level twofold, so no band's spins are split.", "Coordinates of k are in the reciprocal axes of the conventional cell.", "The remaining notes are on the crystal's structure and ground state.", "Where empty 5f levels set the gap, that in r²SCAN can be far narrower than a hybrid functional's, and we haven't tested it against measurement.", "With spin–orbit coupling a gap in r²SCAN is usually too narrow, so it needn't be nearer the real one than the gap without."], "caution": "The crystal's structure or ground state is in some doubt; see the notes after the results.", "structure": {"cell": {"a": 7.443, "b": 8.424, "c": 10.529, "beta": 105.81}, "sites": [["Cs", "4e", 0.0378, 0.2306, 0.3641], ["U", "4e", 0.4873, 0.021, 0.1806], ["V", "4e", 0.3963, 0.6481, 0.9439], ["O", "4e", 0.1762, 0.6327, 0.9301], ["O", "4e", 0.2403, 0.0639, 0.1236], ["O", "4e", 0.2667, 0.023, 0.7613], ["O", "4e", 0.4234, 0.7091, 0.7841], ["O", "4e", 0.466, 0.0595, 0.3938], ["O", "4e", 0.4682, 0.6566, 0.5055]], "relaxed_in": "r²SCAN", "starting_structure": "a measured one from the Crystallography Open Database"}, "values": {"r²SCAN_gap_without_the_coupling_eV": 2.43, "r²SCAN_gap_with_the_coupling_eV": 2.06, "valence_top_at": "Γ", "conduction_bottom_at": "zone-boundary point k = (0.5, 0, 0)", "valence_spin_splitting_meV": 0, "valence_spin_splitting_coefficient_α_eV_Å": 0, "conduction_spin_splitting_meV": 0, "conduction_spin_splitting_coefficient_α_eV_Å": 0}, "ground_state": {"method": "r²SCAN", "program": "dft", "energy_above_hull_meV_per_atom": 0, "magnetic_order": "none"}, "notes_on_the_results": {"notes": ["Without the coupling, neither edge is a threefold level that lies clear of the other bands, so no split-off energy is given.", "The remaining notes are on the crystal's structure and ground state.", "Learned potentials relaxed some other structures of this formula and put them higher, and DFT didn't calculate them, so one may still be lower.", "The ground state's band edges weren't searched for again with spin–orbit coupling, so its gap with that may be too wide."]}, "run_times": {"this_property": ["r²SCAN+SOC single point with band energies (36 atoms, 18 k-points, with a search for the band edges over many further k-points): 37 s on 16 vCPUs (AMD EPYC)."]}}